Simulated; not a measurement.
{"formula": "Ba2YTiO6", "space_group": "Fm-3m", "property": "magnetocrystalline anisotropy and orbital moments", "method": {"name": "r²SCAN with spin–orbit coupling, by second variation with a local stand-in for r²SCAN's exchange–correlation kernel in the spins' response", "program": "dft", "known_error": "On 20 ferromagnetic metals in our tests, given their measured structures and orders, it had the measured easy direction for 15 and the anisotropy constant within a factor of two for 10, but another order can reverse its sign."}, "notes": ["These values belong to the calculated collinear order, which may well not be the real one, and another order would have others.", "The finest k-mesh has 343 points, with 90 empty bands and a smearing of 0.1 eV.", "By its cubic symmetry the crystal has no anisotropy of second order.", "The remaining notes are on the crystal's structure and ground state.", "r²SCAN can give a metal moments that are too large, or that the real one lacks, and can choose the wrong order."], "caution": "The crystal's structure or ground state is in some doubt; see the notes after the results.", "values": {"anisotropy_constant_MJ_per_m3": null}, "structure": {"cell": {"a": 8.39}, "sites": [["Ba", "8c", 0.25, 0.25, 0.25], ["Y", "4a", 0, 0, 0], ["Ti", "4b", 0.5, 0.5, 0.5], ["O", "24e", 0.2659, 0, 0]], "relaxed_in": "r²SCAN", "starting_structure": "a calculated one from the Alexandria database"}, "ground_state": {"method": "r²SCAN", "program": "dft", "energy_above_hull_meV_per_atom": 74, "magnetic_order": "ferromagnetic"}, "notes_on_the_results": {"notes": ["None of the figures below is given as a value, since it is an oxide or a halide that comes out as a metal, which is often false and then spoils the anisotropy.", "Spin–orbit coupling is added to the collinear state by second variation. In r²SCAN the spin moments within atomic spheres are Ti −0.04, O 0.17 μB. The net spin moment gives μ₀M = 0.08 T.", "Orbital moments within atomic spheres, in second variation, with the spins along a, and positive where parallel to the atom's spin: O 0.003 μB.", "The remaining notes are on the crystal's structure and ground state.", "The crystal's carriers and moments are those of holes in its anions' p bands. A functional without exact exchange spreads such holes too far, and so can a hybrid on the same symmetric structure. A real crystal would probably trap them, on single anions or in bonds between two, and not be a magnetic metal."]}, "run_times": {"this_property": ["r²SCAN single point with force-theorem magnetic anisotropy (10 atoms, 7×7×7 k-mesh, spin-polarised): 35 s on 4 vCPUs (AMD EPYC)."]}}